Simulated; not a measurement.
{"formula": "TlFeW2O8", "space_group": "P-3m1", "property": "magnetocrystalline anisotropy and orbital moments", "method": {"name": "r²SCAN with spin–orbit coupling, in the projected form, by second variation", "program": "dft", "known_error": "On insulators with first-row d³ or high-spin d⁵ ions in our tests, it missed the measured anisotropy by up to 0.35 meV per magnetic atom. On eight of those in the DFT code, second variation missed by up to 0.13 meV, which was half of that crystal's measured value, and gave the wrong sign for one with a tiny anisotropy. r²SCAN has no unique form for spins that can tilt. On 60 random magnets with small cells, in the DFT code but with older PAW data and coarser k-meshes, the spin–orbit part in its multicollinear form, which we trust less, differed from the projected form's by a median of 21%, and had the other sign for 6. In the projected form, second variation came within 10% of self-consistent runs for 56 of the 58 of those that had both."}, "notes": ["These values belong to the calculated collinear order, which may well not be the real one, and another order would have others.", "With so heavy an element, second variation can be a third off a self-consistent result.", "None of the insulators with first-row d³ or high-spin d⁵ ions that we set against measurement had a measured anisotropy over 0.3 meV per magnetic atom. Where the calculated one was larger, PBE and r²SCAN have differed by as much as a factor of two or three.", "The anisotropy is for 0 K, and includes the dipolar energy. We haven't tested the orbital moments against measurements.", "An element's sites are numbered as they come in the structure.", "The remaining notes are on the crystal's structure and ground state.", "In our tests on oxides, the gap in r²SCAN with a U missed measured ones by 0.5 eV on average, and was about as often too wide as too narrow.", "r²SCAN+U can choose the wrong magnetic order, or give one to a crystal that really has none."], "structure": {"cell": {"a": 5.728, "c": 7.349}, "sites": [["Tl", "1a", 0, 0, 0], ["Fe", "1b", 0, 0, 0.5], ["W", "2d", "1/3", "2/3", 0.2626], ["O", "2d", "1/3", "2/3", 0.0257], ["O", "6i", 0.1621, 0.8379, 0.3392]], "relaxed_in": "r²SCAN+U (U = 2.5 eV on Fe and 3 eV on W)", "starting_structure": "a calculated one from the Open Quantum Materials Database"}, "values": {"anisotropy_constant_MJ_per_m3": -0.44, "anisotropy_energy_meV_per_magnetic_atom": -0.57, "easy_plane_at_right_angles_to": "[−0.10 −0.21 1]", "direction_is_clear_of_the_known_error": true, "orbital_moments_μB": {"spins along [−0.10 −0.21 1]": {"Fe": 0.004, "O2": -0.002}, "spins along a": {"Fe": 0.004, "O2": 0.0}}}, "ground_state": {"method": "r²SCAN+U", "program": "dft", "energy_above_hull_meV_per_atom": 45, "magnetic_order": "antiferromagnetic"}, "notes_on_the_results": {"notes": ["In the calculated order, spins are opposed in 2/3 of the Fe–Fe pairs at 5.73 Å and in all at 7.35 Å. The real crystal's pattern can be another.", "Spin–orbit coupling is added to the collinear state by second variation. In r²SCAN the spin moments within atomic spheres are Fe ±3.98, O2 ±0.07 μB. This calculation leaves out the U, so its moments and gap differ from the ground state's. Without spin–orbit coupling, and on a rough k-mesh, the gap is about 2.2 eV.", "The spins lie in the plane at right angles to [−0.10 −0.21 1]. Along [−0.10 −0.21 1] they cost 0.57 meV per magnetic atom more, so K = −0.44 MJ/m³. Within the plane, a is easier than [0.50 1 0.09] by 0.07 meV per magnetic atom. The order has less symmetry than the crystal, and this is for the domain whose spins are reversed by the shortest step along [110] and kept by that along a.", "In meV per magnetic atom, the energy along a less that along [−0.10 −0.21 1] is made of −0.56 from spin–orbit coupling in second variation and −0.01 from the dipolar fields between the atoms (without a sample's shape). Half the change in each element's spin–orbit energy is Tl +0.04, Fe −0.16, W −0.44, O +0.01. That splits what two elements cause together equally between them, and would add up to the first part if second order were exact.", "Orbital moments are means over a site's atoms, projected on orthogonalised (Löwdin) atomic orbitals, in second variation, and positive where parallel to the atom's spin.", "The dipolar part is summed over the spin density of the run without spin–orbit coupling. It leaves out each atom's field on itself, taking an atom to be all the points that lie nearest to it.", "In its projected form, r²SCAN sees the spin density only along the direction that is being tested, so a tilt of the spins away from that direction has no exchange field.", "The finest k-mesh has 288 points, with a smearing of 0.05 eV. The directions are compared by their free energies at that smearing. The PAW data and the cutoff, of 594 eV, are the defaults of the DFT code."]}, "run_times": {"this_property": ["r²SCAN single point (24 atoms, 36 k-points, spin-polarised): 38 s on 4 vCPUs (Intel Xeon).", "NumPy and SciPy, dipolar sum over the spin density: 23 s on 4 vCPUs (Intel Xeon).", "r²SCAN single point with force-theorem magnetic anisotropy, continued from the converged state, 2 runs (24 atoms, 36 k-points, spin-polarised): 2.4 min and 7.1 min (288-point k-mesh for the non-self-consistent bands) on 4 vCPUs (Intel Xeon).", "Together these used 42 vCPU-minutes."]}}